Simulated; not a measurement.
{"formula": "WMoTe2S2", "space_group": "P-6m2", "property": "Bader charges", "method": {"name": "r²SCAN+rVV10, with Bader's analysis of the density", "program": "our DFT code", "known_error": "In our tests on over 100 crystals, our DFT code's and VASP's mean charges of an element differed by 0.01 e in the median, and by about 0.3 e at most, in perchlorates, where our DFT code's match a calculation with all the electrons."}, "notes": ["A Bader charge is not an oxidation state: in a salt it's usually smaller, and in an alloy it also counts how the atoms share the space.", "Our own script averages the atoms' charges, and gives any maximum of the density on a bond between two like atoms of a non-metal or metalloid to those atoms.", "Electrons between the atoms, as in an electride, count as an atom's unless the density has a maximum there.", "The values leave out spin–orbit coupling."], "caution": "The crystal's structure or ground state is in some doubt; see the notes after the results.", "structure": {"cell": {"a": 3.334, "c": 13.416}, "sites": [["W", "1a", 0, 0, 0], ["Mo", "1d", "1/3", "2/3", 0.5], ["Te", "2g", 0, 0, 0.3601], ["S", "2h", "1/3", "2/3", 0.1126]], "relaxed_in": "r²SCAN+rVV10", "starting_structure": "a calculated one from the Alexandria database"}, "values": {"mean_charges_e": {"W": 1.5, "Mo": 0.6, "Te": -0.28, "S": -0.77}, "mean_basin_volumes_Å3": {"W": 13.7, "Mo": 15.2, "Te": 27.7, "S": 22.4}}, "ground_state": {"method": "r²SCAN+rVV10", "program": "our DFT code", "energy_above_hull_meV_per_atom": 90, "magnetic_order": "none"}, "notes_on_the_results": {"notes": ["The remaining notes are on the crystal's structure and ground state.", "The ground state's bands, in r²SCAN+rVV10, touch or overlap only slightly, and that functional can close a real gap."]}, "run_times": {"this_property": ["Our DFT code, r²SCAN+rVV10 single point with Bader charges (6 atoms, 900 k-points): 27 s on 4 vCPUs (AMD EPYC)."]}}